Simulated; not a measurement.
{"formula": "PdAu4Zn3", "space_group": "I4/mmm", "property": "orbital make-up of the electronic states", "method": {"name": "r²SCAN, with Löwdin's projections of the states", "program": "our DFT code", "known_error": "In our tests on 61 crystals, our DFT code and VASP agreed within 0.05 eV on a centre and 1 point on a share nine times in ten, but another choice of orbitals often changes a share by 10 to 60% of itself, and typically moves a centre by 0.1 eV, or by 0.3 for an early metal's d and 0.7 for a metal's p."}, "notes": ["Our DFT code projects the states on free atoms' orbitals, made orthogonal by Löwdin's method, and our own script averages over energy, so counts and shares are approximate.", "A shell's centre is the mean energy of the middle 80% of its filled states, over all its element's atoms, and its marks are the means around their 10% and 90% points. Its count includes its share of the bonds, so a formally empty shell has one too.", "In our tests against measurement (in arXiv:1505.05245 and arXiv:2007.11150), r²SCAN put the d states of Zn and Cd 1.6 to 3.2 eV too high.", "Energies are from the Fermi level, and states are counted down to −12 eV, or −17 for Zn 3d. A shell may have gaps between its marks, so its centre is a mean and needn't be a level. Weight in a distant band can pull a mark far out, and the centre too.", "Densities of states are of both spins, and are converged to about 5%, except beside narrow peaks and in dips. Those at the Fermi level are averaged over about 0.1 eV, so beside a steep edge they take in its tail.", "These states are calculated without spin–orbit coupling, which would split Au 5d."], "caution": "Some of these results are doubtful; see the notes after them.", "structure": {"cell": {"a": 4.04, "c": 15.435}, "sites": [["Pd", "2a", 0, 0, 0], ["Au", "8g", 0, 0.5, 0.1298], ["Zn", "2b", 0, 0, 0.5], ["Zn", "4e", 0, 0, 0.2467]], "relaxed_in": "r²SCAN", "starting_structure": "a calculated one from the Alexandria database"}, "values": {"filled_shells": {"Pd 4d": {"electrons_per_atom": 9.5, "centre_eV": -2.56, "lower_mark_eV": -5.2, "upper_mark_eV": -1.4}, "Au 5d": {"electrons_per_atom": 9.8, "centre_eV": -4.91, "lower_mark_eV": -6.8, "upper_mark_eV": -3.0}, "Zn 3d": {"electrons_per_atom": 10.0, "centre_eV": -7.73, "lower_mark_eV": -8.3, "upper_mark_eV": -6.7}}, "states_at_the_fermi_level_per_eV_per_atom": 0.25, "mean_states_per_eV_per_atom_in_ranges_from_the_fermi_level": {"−1.5 to 0 eV": 0.35, "−0.3 to 0 eV": 0.27, "0 to 0.3 eV": 0.23, "0 to 1.5 eV": 0.24}, "shares_at_the_fermi_level_percent": {"Au 5d": 16, "Pd 4d": 8, "Zn 3d": 1, "the rest": 75}, "states_at_the_fermi_level_per_eV_per_atom_of_its_element": {"Pd 4d": 0.17, "Au 5d": 0.08, "Zn 3d": 0.005}}, "ground_state": {"method": "r²SCAN", "program": "our DFT code", "energy_above_hull_meV_per_atom": 32, "magnetic_order": "none"}, "notes_on_the_results": {"notes": ["Within 1.5 eV of the Fermi level the density of states, per eV and atom and averaged over about 0.1 eV, is highest (0.49) at −1.30 eV. Within 1.5 eV of the Fermi level it is lowest (0.21) at +0.35 eV.", "The rest of the states lies in shells that aren't named, such as most elements' outer s, or in no orbital, as between the atoms. At the Fermi level it is so large that the named shells are a poor description. Most metals' empty p shells aren't projected on, so their neighbours' counts and shares take in part of that weight."]}, "run_times": {"this_property": ["Our DFT code, r²SCAN single point with density of states (8 atoms, 9×9×9 k-mesh, 17×17×17 k-mesh for the density of states): 22 s on 16 vCPUs (AMD EPYC)."]}}